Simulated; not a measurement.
{"film": "amorphous InGaZnO₄ of low density (5.24 g/cm³)", "defect": "an added O₂ molecule", "series": "O₂ molecules in amorphous InGaZnO₄ of low density (5.24 g/cm³), from site to site", "method": "Plane-wave PAW DFT in our DFT code, at the one k-point (¼, ¼, ¼) and at the film's own fixed lattice. r²SCAN found the structures, with the middle of a smooth cutoff at 330 eV in the searches and then at 540 eV. HSE06, DD-PBE0 and HISS are single points at those structures, at 510 eV. DD-PBE0 has 1/ε∞ = 0.307 of exact exchange, by the film's calculated ε∞, and HISS is a double range-separated hybrid. An even number of electrons was relaxed without spin, and then tested for a lower magnetic state in r²SCAN, but not in the hybrids. \"HSE06, relaxed\" is no single point, but has each structure converged again in HSE06. At each charge DFT relaxed starting structures about the site. Where a first round of those gave a form of the wanted sort, with an even number of electrons, a learned potential proposed more. The lowest form of that sort was taken, which needn't be the lowest in the cell. Where hops were searched, it then settled, step by step, into any lower minimum that it reaches with its charge kept, either over less than 0.2 eV or, if that minimum is no hop away, by a way no higher than its lowest hop. The film wasn't annealed about it. The two added O stay bonded: as a molecule at 0, a superoxide at −1 and a peroxide at −2. Unlike other even forms, the molecule was relaxed with spin, as a triplet, and has to keep at least 1.4 of its spin of 2 on its own atoms. Two separate added O may lie lower, and so may the charge −4, as two oxide ions. The first starts lay within about 3.5 Å of the chosen O, and were followed wherever they relaxed to. No dispersion correction was added, which would lower a molecule's energy in the film. Its turning and rattling are treated as harmonic vibrations, which is crude in a wide void. A formation energy has the Fermi level at the same method's conduction edge, counts O from ½O₂ at rest, and has Kumagai and Oba's correction for a charge's images. A level (q/q′) is the Fermi level at which those charges' lowest forms tie. Unless they say otherwise, levels are counted from the same method's conduction edge in the perfect cell, with its atoms at rest, so a positive one is in the band. The valence edge is that cell's highest filled level, and a level under it means that the holes would rather be in the band. Two charges' forms may lie at different places, and what is calculated from both then includes the energy of that move. The edges are from a 2×2×2 mesh through Γ. Electrons that spread over more than a quarter of the atoms are the band's, and give no value. Atoms' charges and spins, lengths and harmonic wavenumbers are r²SCAN's, the last with all but the defect's own atoms held. A free energy adds the ideal gases, those atoms' modes and an O₂'s spin states, less the chosen O's three modes for each O of the film that those atoms include or replace, and no other change in the film's vibrations or edges. To see whether the glass itself had relaxed, each of r²SCAN's forms was undone and relaxed, which can miss a gain. A form one hop away wasn't, and may include one. It's the end of a hop that was recorded, and others may end lower. In, Ga and Zn count as bonded to O, F or N within 2.65, 2.35 and 2.5 Å, and to Cl within 0.35 more. Two anions are bonded within 2.1 Å, or 2.3 with Cl. A metal's count of O leaves out an added O₂. Its bond to O is broken or made if it passes that length by 0.15 Å on both sides. Coordinates are in Å from the middle of the defect's anions, or from the O that has most of a lone hole, as are a form's distances to the chosen site and to other forms. The film's change leaves out any atom that is added or taken out, with its bonds.", "film's_making": "The film is modelled by 8 cubic, periodic and stoichiometric cells of 168 atoms, with no surface and no hydrogen of their own. A learned potential cooled each from a melt, at 10 K/ps from 1,900 to 700 K, in a swollen box that it then released, which left it less dense, with wider voids. r²SCAN relaxed the cells to zero pressure, though a cube keeps a shear stress of about 1 GPa, and aged them: it put a vacancy (neutral, and +2) or a proton at each O, or a hydride beside each metal atom, relaxed, undid that and relaxed again, and kept any form that was over 0.04 eV lower with no O–O or metal–metal bond. A wider search can still find lower ones. A sputtered or ALD film isn't made so, and its structure may differ.", "known_errors": "At 30 sites of ten such defects in three compositions, r²SCAN's search was repeated with up to twice the starts and other random shakes. Of their 55 forms, 51 kept their energy within 0.05 eV. The other four differed by 0.3 to 0.5 eV (20 to 35% of r²SCAN's mean gap), two each way, so a search can miss a lower form. In cells four times as large, relaxed again in r²SCAN at the lower cutoff and with no new search, 55 formation energies moved by 0.13 eV, and 39 levels by 0.12 (root mean squares; both about 9% of that gap). Those of charged added O, of two holes and of two trapped electrons moved by up to 0.5. At the same structures, 16 r²SCAN levels differed in VASP by 0.04 eV, and 47 formation energies by 0.08 (root mean squares; 3 and 6% of that gap). From each method's conduction edge, 27 two-electron levels of added O, and of N, F or Cl in an O's place, lay on average 0.60 eV higher in r²SCAN than in the RPA with G₀W₀'s edge, and 0.42 higher in HSE06 (20 and 14% of G₀W₀'s gap). DD-PBE0's and HISS's differed from the RPA's by 2 and 4% of it (root mean squares).", "lab_check": "No energy or level of this defect in an amorphous film was compared with a measurement, so those and their trends with composition are unchecked. We found no sound measured energy of a peroxide of In, Ga or Zn. In crystals, the enthalpies of making Li₂O₂, SrO₂ and BaO₂ from their metals' oxides and O₂ were compared with measured ones, at 298 K and with r²SCAN's harmonic modes. HSE06's were too high by 0.29 eV for each added O (a root mean square; 49% of their size), which misses our bar of 0.2 eV, DD-PBE0's by 49%, HISS's by 41% and r²SCAN's by 27%. HSE06's changes between metals were off by 17% of the measured changes, within our bar of 50%. HSE06's gap of amorphous InGaZnO₄ is 21% under measured ones, and DD-PBE0's and HISS's are 8 to 9% over.", "cell": {"atoms": "In24 Ga24 Zn24 O96", "side_Å": 13.47, "film's_density_g/cm³": 5.24}, "site": "cell 3, site 123, an O that was chosen beside its cell's widest void", "cell's_gap_eV": {"r²SCAN": 1.25, "HSE06": 2.36, "DD-PBE0": 3.6, "HISS": 3.22, "HSE06, relaxed": 2.39}, "calculated_static_permittivity_in_the_correction": 10.0, "charges": [{"charge": "0", "starting_structures": "28", "it_is": "a triplet O₂ molecule", "bonds": ["O–O at 1.206 Å"], "its_anions": [{"atom": "O", "its_metals_(and_how_many_O_each_has)": "none", "Bader_charge_e": -0.03, "spin": 0.96}, {"atom": "O", "its_metals_(and_how_many_O_each_has)": "none", "Bader_charge_e": 0.0, "spin": 0.99}], "from_the_chosen_site_Å": 3.7, "film's_change": {"furthest_move": "O by 0.03 Å"}, "its_own_atoms'_wavenumbers_cm⁻¹": [1605, 91, 68, 61, 48, 30], "formation_energy_eV": {"r²SCAN": -0.16, "HSE06": 0.03, "DD-PBE0": 0.03, "HISS": 0.01, "HSE06, relaxed": 0.02}, "to_add_for_a_free_energy_eV": {"against": "0.2 bar of O₂", "100 °C": 0.47, "250 °C": 0.64}}, {"charge": "−1", "starting_structures": "14, of which 5 shared their charge with a band, or had another spin on the molecule", "it_is": "a superoxide ion", "bonds": ["O–O at 1.329 Å"], "its_anions": [{"atom": "O", "its_metals_(and_how_many_O_each_has)": "In at 2.33 Å (4 O), In at 2.44 Å (5 O)", "Bader_charge_e": -0.45, "spin": 0.41}, {"atom": "O", "its_metals_(and_how_many_O_each_has)": "Zn at 2.06 Å (3 O)", "Bader_charge_e": -0.34, "spin": 0.51}], "from_the_chosen_site_Å": 6.14, "film's_change": {"furthest_move": "O by 0.95 Å", "move_over_0.5_Å": "3 O", "bonds_broken": "1 In–O and 2 Ga–O", "bonds_made": "1 Ga–O and 1 Zn–O"}, "its_own_atoms'_wavenumbers_cm⁻¹": [1168, 394, 297, 238, 176, 119], "highest_filled_Kohn–Sham_level,_where_it's_over_the_valence_edge_and_lies_at_the_defect,_from_the_conduction_edge_eV": {"r²SCAN": -0.99}, "formation_energy_eV": {"r²SCAN": -0.38, "HSE06": -0.22, "DD-PBE0": -0.74, "HISS": -0.66, "HSE06, relaxed": -0.28}, "of_which_the_images'_correction_in_r²SCAN_eV": 0.14, "to_add_for_a_free_energy_eV": {"against": "0.2 bar of O₂", "100 °C": 0.69}}, {"charge": "−2", "starting_structures": "40", "it_is": "a peroxide ion", "bonds": ["O–O at 1.509 Å"], "its_anions": [{"atom": "O", "its_metals_(and_how_many_O_each_has)": "In at 2.17 Å (4 O), In at 2.43 Å (5 O)", "Bader_charge_e": -0.71}, {"atom": "O", "its_metals_(and_how_many_O_each_has)": "Zn at 1.97 Å (3 O), Zn at 2.21 Å (3 O)", "Bader_charge_e": -0.71}], "from_the_chosen_site_Å": 6.12, "film's_change": {"furthest_move": "O by 0.98 Å", "move_over_0.5_Å": "3 O and 2 Zn", "bonds_broken": "1 In–O and 2 Ga–O", "bonds_made": "1 Ga–O and 1 Zn–O"}, "atoms_within_3.5_Å_xyz": "O 0.35 0.60 0.29; O -0.35 -0.60 -0.29; Zn -1.83 0.15 -1.35; In 2.30 0.00 -0.43; Zn 0.45 -2.52 0.46; O 2.09 -1.57 0.89; O 1.45 0.70 -2.31; Zn 1.28 -0.69 2.45; In 0.44 2.61 -1.06; O -1.52 2.04 -1.49; O -0.45 -1.76 2.83; O -1.35 -0.49 -3.18", "its_own_atoms'_wavenumbers_cm⁻¹": [816, 470, 406, 293, 193, 173], "highest_filled_Kohn–Sham_level,_where_it's_over_the_valence_edge_and_lies_at_the_defect,_from_the_conduction_edge_eV": {"r²SCAN": -0.46, "HSE06": -1.61, "DD-PBE0": -2.89, "HISS": -2.58, "HSE06, relaxed": -1.48}, "formation_energy_eV": {"r²SCAN": -0.58, "HSE06": -0.57, "DD-PBE0": -1.56, "HISS": -1.27, "HSE06, relaxed": -0.67}, "of_which_the_images'_correction_in_r²SCAN_eV": 0.57, "to_add_for_a_free_energy_eV": {"against": "0.2 bar of O₂", "100 °C": 0.73}}], "between_the_charges'_forms_in_r²SCAN_Å": {"0 and −1": 5.0, "0 and −2": 4.9, "−1 and −2": 0.3}, "levels_from_the_conduction_edge_eV": {"(0/−2)": {"r²SCAN": -0.21, "HSE06": -0.3, "DD-PBE0": -0.79, "HISS": -0.64, "HSE06, relaxed": -0.34}, "(0/−1)": {"r²SCAN": -0.22, "HSE06": -0.25, "DD-PBE0": -0.77, "HISS": -0.68, "HSE06, relaxed": -0.3}, "(−1/−2)": {"r²SCAN": -0.2, "HSE06": -0.35, "DD-PBE0": -0.82, "HISS": -0.61, "HSE06, relaxed": -0.39}}, "correlation_energy_U,_the_second_electron's_level_less_the_first's_eV": {"r²SCAN": 0.02, "HSE06": -0.1, "DD-PBE0": -0.05, "HISS": 0.07, "HSE06, relaxed": -0.1}, "stablest_of_these_charges_at_the_conduction_edge,_before_any_hop": {"r²SCAN": "−2", "HSE06": "−2", "DD-PBE0": "−2", "HISS": "−2", "HSE06, relaxed": "−2"}, "those_methods_agree_on_it": true, "note_on_the_runs": "A run of rough relaxations has up to four, with the time of all and the steps of the longest.", "run_times": ["rough r²SCAN relaxations of a search, in our DFT code, 8 runs (168 to 170 atoms): 80 to 2,006 s each on 8 vCPUs (AMD EPYC, Intel Xeon).", "rough r²SCAN relaxations of a search, in our DFT code, 28 runs (168 to 170 atoms): 118 to 3,815 s each on 4 vCPUs (AMD EPYC, Intel Xeon).", "relaxations with a learned potential, and not DFT, 2 runs (170 atoms): 5 to 7 s each on one shared H100.", "r²SCAN relaxation and single point, in our DFT code (170 atoms): 531 s on 16 vCPUs (Intel Xeon).", "single points in HSE06, DD-PBE0, HISS, with the search for lower states, in our DFT code, 3 runs (170 atoms): 49 to 165 s each on one H100.", "HSE06 relaxation and single point, in our DFT code, 3 runs (170 atoms): 34 to 71 s each on one H100.", "r²SCAN force constants by finite differences, in our DFT code, 4 runs (168 to 170 atoms): 576 to 2,324 s each on 8 vCPUs (Intel Xeon).", "r²SCAN relaxation and single point, in our DFT code, 3 runs (168 to 170 atoms): 183 to 861 s each on 8 vCPUs (AMD EPYC, Intel Xeon).", "the molecule O₂ in each method, in our DFT code (2 atoms): 46 s on one H200.", "single points in HSE06, DD-PBE0, HISS, with the search for lower states, in our DFT code (168 atoms): 42 s on one H200.", "HSE06 relaxation and single point, in our DFT code (168 atoms): 24 s on one H200.", "single points in r²SCAN, HSE06, DD-PBE0, HISS, with the search for lower states, in our DFT code (168 atoms): 137 s on one H200.", "single points in HSE06, with the search for lower states, in our DFT code (168 atoms): 43 s on one H200."]}